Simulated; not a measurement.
{"formula": "Mg2GaCr3S8", "space_group": "R-3m", "property": "phonon spectrum", "method": {"name": "harmonic phonons by finite displacements in r²SCAN", "program": "The DFT code for the forces and phonopy 4.13 for the interpolation, with our own scripts for the force constants and sums", "known_error": "In our tests of r²SCAN on magnetic insulators, mostly with a U, the highest optical frequency at Γ, without any longitudinal shift, was typically 1% from the measured one and at worst 35% (17 crystals), and the entropy, which lacks the spins' part, up to 22% too low (4)."}, "notes": ["The force constants are from frozen waves at 4 distinct wavevectors, on a superlattice that is at least 14 Å across.", "The LO–TO splitting is from Born charges and ε∞ found by perturbation theory with PBEsol+U, on the crystal as relaxed in PBEsol+U, with a U of 2.8 eV on Cr, so the longitudinal modes and the highest frequency are less sure than the rest.", "The optical frequencies at Γ are without the shift of the longitudinal modes.", "The sums over the modes are given whether or not the crystal survives to each temperature, and leave out anharmonicity, thermal expansion and the spins' part.", "An instability between the calculated wavevectors could be missed, as could a weak one to a uniform strain.", "The Debye temperature is that of a Debye spectrum with the same mean frequency, and can lie far from the usual one, which rests on the sound waves.", "The dispersion's lines are in the reciprocal axes of the conventional cell, and run from Γ up to the wave that doubles the primitive cell. A point with * is interpolated, which is least sure for the lowest branches, and can make a real mode imaginary. At ζ = 0 the longitudinal modes have their shift for that direction.", "Wavevectors q are in the reciprocal axes of the conventional cell.", "The remaining notes are on the crystal's structure and ground state.", "r²SCAN can choose the wrong magnetic order, or give one to a crystal that really has none."], "caution": "The crystal's structure or ground state is in some doubt; see the notes after the results.", "values": {"has_imaginary_modes": false, "highest_frequency_cm-1": 419, "optical_frequencies_at_gamma_cm-1": [105, 105, 130, 130, 151, 151, 177, 177, 179, 179, 185, 207, 207, 232, 241, 241, 242, 257, 257, 287, 290, 290, 290, 290, 297, 301, 306, 306, 311, 311, 312, 363, 374, 377, 377, 378, 378, 381, 387], "highest_longitudinal_frequency_at_gamma_cm-1": 406, "frequencies_at_zone_boundary_cm-1": {"q = (0, 0, 3/2)": [66, 66, 93, 93, 120, 144, 158, 165, 165, 176, 176, 195, 205, 205, 221, 226, 226, 231, 231, 248, 255, 255, 278, 278, 279, 281, 281, 284, 290, 297, 297, 312, 313, 313, 353, 374, 374, 375, 375, 382, 391, 419], "q = (1/2, 0, 1/2)": [66, 67, 105, 109, 112, 123, 146, 153, 158, 175, 178, 190, 203, 214, 218, 224, 229, 232, 233, 247, 255, 262, 268, 271, 279, 279, 287, 289, 293, 299, 301, 313, 315, 320, 360, 369, 372, 372, 374, 384, 398, 415], "q = (0, 1/2, 1)": [85, 96, 96, 111, 129, 138, 161, 161, 162, 169, 182, 183, 190, 209, 222, 228, 234, 236, 238, 242, 252, 258, 261, 274, 274, 276, 281, 282, 290, 307, 311, 315, 324, 330, 349, 354, 366, 369, 374, 376, 406, 412]}, "dispersion_cm-1": {"(ζ, 0, 0)": {"ζ = 0": [0, 0, 0, 105, 108, 130, 130, 151, 154, 177, 177, 179, 179, 185, 207, 207, 232, 241, 241, 242, 257, 258, 287, 290, 290, 290, 291, 297, 301, 306, 309, 311, 312, 330, 363, 374, 377, 377, 378, 381, 387, 401], "ζ = 3/4*": [60, 85, 99, 109, 122, 125, 142, 161, 164, 167, 177, 196, 197, 210, 223, 224, 229, 235, 235, 243, 254, 257, 262, 274, 280, 286, 288, 294, 294, 299, 299, 306, 314, 324, 355, 372, 372, 375, 375, 378, 396, 413], "ζ = 3/2": [85, 96, 96, 111, 129, 138, 161, 161, 162, 169, 182, 183, 190, 209, 222, 228, 234, 236, 238, 242, 252, 258, 261, 274, 274, 276, 281, 282, 290, 307, 311, 315, 324, 330, 349, 354, 366, 369, 374, 376, 406, 412]}, "(ζ, ζ, 0)": {"ζ = 0": [0, 0, 0, 105, 108, 130, 130, 151, 154, 177, 177, 179, 179, 185, 207, 207, 232, 241, 241, 242, 257, 258, 287, 290, 290, 290, 291, 297, 301, 306, 309, 311, 312, 330, 363, 374, 377, 377, 378, 381, 387, 401], "ζ = 1/3*": [75, 98, 107, 111, 122, 134, 140, 148, 162, 167, 189, 193, 206, 212, 222, 224, 229, 232, 233, 240, 251, 256, 265, 267, 271, 279, 286, 294, 295, 303, 304, 307, 320, 333, 351, 366, 367, 373, 374, 375, 405, 411], "ζ = 1/2": [85, 96, 96, 111, 129, 138, 161, 161, 162, 169, 182, 183, 190, 209, 222, 228, 234, 236, 238, 242, 252, 258, 261, 274, 274, 276, 281, 282, 290, 307, 311, 315, 324, 330, 349, 354, 366, 369, 374, 376, 406, 412]}, "(0, 0, ζ)": {"ζ = 0": [0, 0, 0, 105, 105, 130, 132, 151, 151, 177, 177, 179, 179, 185, 207, 207, 232, 241, 241, 257, 257, 270, 287, 290, 290, 290, 290, 297, 306, 306, 306, 311, 311, 317, 365, 374, 377, 377, 378, 378, 387, 406], "ζ = 3/4*": [41, 41, 94, 102, 102, 125, 143, 161, 161, 169, 169, 188, 195, 195, 215, 215, 238, 238, 239, 254, 255, 255, 277, 282, 282, 290, 290, 291, 302, 302, 303, 311, 311, 315, 356, 375, 375, 376, 376, 379, 389, 413], "ζ = 3/2": [66, 66, 93, 93, 120, 144, 158, 165, 165, 176, 176, 195, 205, 205, 221, 226, 226, 231, 231, 248, 255, 255, 278, 278, 279, 281, 281, 284, 290, 297, 297, 312, 313, 313, 353, 374, 374, 375, 375, 382, 391, 419]}}, "density_of_states": {"bin_width_cm-1": 25, "percent_of_modes": [0, 1, 2, 3, 6, 5, 7, 6, 7, 11, 9, 12, 10, 2, 10, 5, 3]}, "mean_frequency_cm-1": 249, "mean_frequency_by_element_cm-1": {"Mg": 266, "Ga": 149, "Cr": 235, "S": 263}, "debye_temperature_of_the_mean_frequency_K": 478, "widest_gap_cm-1": 14, "branch_groups": [{"branches": 34, "range_cm-1": [0, 334], "kinetic_energy_percent": {"S": 55, "Cr": 25, "Mg": 12}}, {"branches": 8, "range_cm-1": [348, 419], "kinetic_energy_percent": {"S": 67, "Mg": 25}}], "zero_point_energy_meV_per_atom": 46.3, "vibrational_free_energy_meV_per_atom": {"50 K": 46, "100 K": 44, "200 K": 33, "298 K": 13, "600 K": -91, "1000 K": -286}, "vibrational_entropy_J_per_K_mol_atoms": {"50 K": 1.3, "100 K": 5.6, "200 K": 15.9, "298 K": 24.1, "600 K": 40.4, "1000 K": 52.9}, "isochoric_heat_capacity_J_per_K_mol_atoms": {"50 K": 3.1, "100 K": 10.3, "200 K": 18.9, "298 K": 21.9, "600 K": 24.1, "1000 K": 24.6}, "isochoric_specific_heat_at_298_K_J_per_g_K": 0.577, "mean_on_site_force_constant_N_per_m": {"Mg": 114, "Ga": 110, "Cr": 192, "S": 144}, "rms_displacement_along_one_axis_at_298_K_Å": {"Mg": 0.092, "Ga": 0.093, "Cr": 0.077, "S": 0.084}, "rms_displacement_along_one_axis_at_0_K_Å": {"Mg": 0.056, "Ga": 0.045, "Cr": 0.042, "S": 0.049}, "rms_displacement_by_axis_at_298_K_Å": {"Mg": {"c": 0.093, "perpendicular to c": 0.092}, "Ga": {"c": 0.083, "perpendicular to c": 0.098}, "Cr": {"c": 0.078, "perpendicular to c": 0.077}, "S": {"c": 0.084, "perpendicular to c": 0.083}}}, "structure": {"cell": {"a": 7.217, "c": 17.694}, "sites": [["Mg", "6c", 0, 0, 0.3756], ["Ga", "3a", 0, 0, 0], ["Cr", "9d", 0.5, 0, 0.5], ["S", "6c", 0, 0, 0.2378], ["S", "18h", 0.151, 0.849, 0.0887]], "relaxed_in": "r²SCAN", "starting_structure": "a calculated one from the Materials Project"}, "ground_state": {"method": "r²SCAN", "program": "dft", "energy_above_hull_meV_per_atom": 28, "magnetic_order": "antiferromagnetic"}, "notes_on_the_results": {"notes": ["The zone's boundary is listed only where a wave doubles the cell. The softest mode there has 51% of its kinetic energy on S and 43% on Cr, and moves the atoms mostly perpendicular to c.", "The forces are those of its calculated antiferromagnetic order at 0 K.", "The remaining notes are on the crystal's structure and ground state.", "Without a U, the gap in r²SCAN of a compound with moments on an open d shell can be several times too narrow."]}, "run_times": {"this_property": ["r²SCAN single point, 48 runs (spin-polarised): from 15 s (28 atoms, 64 k-points) to 2.0 min (56 atoms, 32 k-points) on 16 vCPUs, summing to 71 min.", "PBEsol+U single point, 2 runs (28 atoms, spin-polarised): 22 s (25 k-points) and 42 s (108 k-points) on 4 vCPUs (Intel Xeon Platinum 8259CL).", "PBEsol+U relaxation (28 atoms, 25 k-points, spin-polarised, 5 steps): 25 s on 4 vCPUs (Intel Xeon 6975P-C).", "PBEsol+U single point with band energies (28 atoms, 108 k-points, bands at 26 k-points, spin-polarised): 18 s on 16 vCPUs (AMD EPYC).", "PBEsol+U single point with band energies (28 atoms, 108 k-points, bands at 3 k-points, spin-polarised): 29 s on 4 vCPUs (Intel Xeon 6975P-C).", "PBEsol+U DFPT permittivity and Born charges with their ground state (28 atoms, 32 k-points, further k-points of its own for the field's response, spin-polarised): 7.1 min on 4 vCPUs (Intel Xeon Platinum 8259CL).", "phonopy, phonon spectrum and thermal properties from given force constants (14 atoms): 6 s on 4 vCPUs (AMD EPYC).", "phonopy, phonon density of states from given force constants (14 atoms): 4 s on 4 vCPUs (AMD EPYC).", "phonopy, phonon dispersion from given force constants (14 atoms): 2 s on 4 vCPUs (AMD EPYC).", "Together these used 20 vCPU-hours."]}}